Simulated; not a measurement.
{"formula": "LiAg3Np2S6", "space_group": "C2/m", "property": "orbital make-up of the electronic states", "method": {"name": "r²SCAN, with Löwdin's projections of the states", "program": "our DFT code", "known_error": "In our tests on 61 crystals, our DFT code and VASP agreed within 0.05 eV on a centre and 1 point on a share nine times in ten, but another choice of orbitals often changes a share by 10 to 60% of itself, and typically moves a centre by 0.1 eV, or by 0.3 for an early metal's d and 0.7 for a metal's p."}, "notes": ["Our DFT code projects the states on free atoms' orbitals, made orthogonal by Löwdin's method, and our own script averages over energy, so counts and shares are approximate.", "A shell's centre is the mean energy of the middle 80% of its filled states, over all its element's atoms, and its marks are the means around their 10% and 90% points. Its count includes its share of the bonds, so a formally empty shell has one too.", "Energies are from the valence-band top, and states are counted down to −12 eV, or −17 for Np 6d and S 3p. A shell may have gaps between its marks, so its centre is a mean and needn't be a level. Weight in a distant band can pull a mark far out, and the centre too.", "In reality the 5f states of Np are much changed by spin–orbit coupling and by correlation, which are left out, so their figures are only a rough guide.", "The shares of the highest filled and the lowest empty state are means over any states that are degenerate with them. Those within 0.3 eV can differ, since a flatter band nearby can outweigh that state.", "The rest of the states lies in shells that aren't named, such as most elements' outer s, or in no orbital, as between the atoms. Most metals' empty p shells aren't projected on, so their neighbours' counts and shares take in part of that weight.", "The d shell of Np is wide enough to take in part of the neighbours' states, so its weight in the filled states can be too high.", "The remaining notes are on the crystal's structure and ground state.", "A partly filled 5f shell has several states in r²SCAN, and a calculation can end in one that is up to 0.1 eV per atom above the lowest, with another gap and another ranking of the magnetic orders.", "The ground state's moments on neptunium are the spins alone, without the orbital moments that spin–orbit coupling brings. The real moments on neptunium, and their order, may be quite different, or they may vanish.", "r²SCAN puts the filled 5f levels of neptunium too high and the empty ones too low, so the real gap may be much wider than r²SCAN's.", "The ground state's two gaps alone don't show whether spin–orbit coupling has inverted the bands.", "With spin–orbit coupling a gap in r²SCAN is usually too narrow, unless the bands are inverted, so it needn't be nearer the real one than the gap without.", "r²SCAN can choose the wrong magnetic order, or give one to a crystal that really has none."], "structure": {"cell": {"a": 16.087, "b": 4.063, "c": 7.809, "beta": 100.39}, "sites": [["Li", "2a", 0, 0, 0], ["Ag", "2c", 0, 0, 0.5], ["Ag", "4i", 0.3326, 0, 0.1597], ["Np", "4i", 0.3428, 0, 0.6793], ["S", "4i", 0.168, 0, 0.095], ["S", "4i", 0.1699, 0, 0.563], ["S", "4i", 0.4952, 0, 0.2444]], "relaxed_in": "r²SCAN", "starting_structure": "a calculated one from the Alexandria database"}, "values": {"filled_shells": {"Ag 4d": {"electrons_per_atom": 9.8, "centre_eV": -3.29, "lower_mark_eV": -4.4, "upper_mark_eV": -1.6}, "Np 6d": {"electrons_per_atom": 2.3, "centre_eV": null, "lower_mark_eV": null, "upper_mark_eV": -1.4}, "Np 5f": {"electrons_per_atom": 4.0, "centre_eV": -1.11, "lower_mark_eV": -2.5, "upper_mark_eV": -0.5}, "S 3p": {"electrons_per_atom": 4.7, "centre_eV": -2.82, "lower_mark_eV": -4.6, "upper_mark_eV": -0.7}}, "shares_within_0.3_eV_of_the_valence_band_top_percent": {"S 3p": 56, "Np 5f": 20, "Ag 4d": 17, "Np 6d": 3, "the rest": 4}, "shares_within_0.3_eV_of_the_conduction_band_bottom_percent": {"Np 5f": 82, "S 3p": 9, "Np 6d": 4, "Ag 4d": 1, "the rest": 4}, "shares_of_the_highest_filled_state_percent": {"S 3p": 61, "Np 5f": 19, "Ag 4d": 15, "Np 6d": 4, "the rest": 1}, "shares_of_the_lowest_empty_state_percent": {"Np 5f": 85, "S 3p": 6, "Np 6d": 5, "Ag 4d": 1, "the rest": 3}}, "ground_state": {"method": "r²SCAN", "program": "our DFT code", "energy_above_hull_meV_per_atom": 42, "magnetic_order": "antiferromagnetic"}, "notes_on_the_results": {"notes": ["Part of Np 6d lies far down, among the s bands, which pull its lower mark down to −12.7 eV, and can pull its centre too, which comes out at −4.83 eV, so neither is given as a value."]}, "run_times": {"this_property": ["Our DFT code, r²SCAN single point with density of states, with its SCF unconverged (24 atoms, 8×8×8 k-mesh, 14×14×14 k-mesh for the density of states, spin-polarised): 38 min on 16 vCPUs (Intel Xeon).", "Our DFT code, r²SCAN single point with density of states (24 atoms, 8×8×8 k-mesh, 14×14×14 k-mesh for the density of states, spin-polarised): 39 min on 32 vCPUs (Intel Xeon).", "Together these used 31 vCPU-hours."]}}